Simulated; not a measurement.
{"material": "In(101) on W₂C(101) (ζ-Fe₂N structure)", "family": "metal films on conducting carbides and nitrides", "design": {"metal": "In(101)", "substrate": "W2C(101)"}, "interface": "In(101) on W₂C(101) (ζ-Fe₂N structure)", "metal_structure": "body-centred tetragonal", "model": "A clean film on a clean face, at 0 K. It is strained to a common cell with at least six of its atoms to a layer, and never to a smaller one or a multiple of that, even where the two lattices match, so it usually meets the face at many different sites. The work of adhesion is the work to part them, or twice the metal's surface energy if that is less. The contact angle follows from it by the Young–Dupré equation.", "method": "r²SCAN+rVV10 with PAW at 450 eV, in the DFT code. The learned potential PET-MAD searched for the face's reconstruction and the film's placing, and DFT relaxed the lowest that it found, with the ceramic's lower half held and the film's outer layers rigid. There is no dipole correction. Each material's crystal and surface energy, and an insulator's band edges, were calculated once beforehand, and aren't among this design's timed runs.", "check_against_measurements": {"summary": "The work of adhesion was compared with published wetting, mostly read at second hand (Samsonov 1980, Xiao 1996, Nicholas 1998, Frage 2002, and others). Nearly all is of liquid drops, whose works were divided by 0.78, the median ratio of the liquids' measured tensions to the calculated surface energies. Only six pairs on these crystals were scored, too few for a verdict. Changes between Ag, Cu, Co and Ni on TiN were 0.89 J/m² off, against 1.68 for predicting none. The one change of substrate was 2.7 J/m² off, against a single doubtful angle for Co on ZrN, so the least change is supported only for a change of metal. On TiN and TiC, Ag, Cu, Co and Sn came out 0.5 to 1.2 J/m² too high. Pairs that reacted in the laboratory or were disputed were left out, though some are allowed here, such as Co on TiC. The angle was not scored, and the height is unchecked. Those six are all on the rock salt structure. Two that were found later, Cu on Mo₂C and Ag on Ti₂SnC, were missed by 0.1 and 0.2 J/m². The second was calculated to wet fully, so its value is just twice silver's surface energy. The other structures are unchecked, as are films of Sb, Bi and compounds.", "properties": {"work of adhesion": {"bar": "missed, with an error in a change of 1.30 J/m² where at most 0.45 was allowed, on 4 independent changes where 8 were needed", "least_change_taken_as_resolved": "1.5 J/m²"}}}, "caution": "Some of these results are doubtful; see the notes after them.", "work_of_adhesion_J_per_m2": 1.03, "work_to_part_J_per_m2": 2.45, "work_to_part_before_sides_relax_J_per_m2": 3.04, "work_to_part_by_PET_MAD_J_per_m2": 2.08, "given_back_as_sides_relax_J_per_m2": {"film": 0.3, "ceramic": 0.3}, "contact_angle_degrees": 0, "metal_surface_energy_J_per_m2": 0.52, "ceramic_surface_energy_mean_of_both_faces_J_per_m2": 3.32, "first_layer_above_highest_ceramic_atom_angstrom": 2.0, "first_layer_to_nearest_ceramic_atom": {"In–W": {"least_angstrom": 2.77, "mean_angstrom": 2.91, "film_atoms": 9, "film_atoms_near_the_least": 8, "near_means_within_angstrom": 0.35}, "In–C": {"least_angstrom": 2.48, "mean_angstrom": 3.09, "film_atoms": 9, "film_atoms_near_the_least": 1, "near_means_within_angstrom": 0.35}}, "in_the_top_angstrom_of_a_cell_of_the_bare_face": "2 C and 4 W", "area_angstrom2": 85.1, "film_principal_strains": [0.041, -0.0443], "angle_as_laid_between_film_shortest_in_plane_bond_and_face_shortest_repeat_degrees": 49.1, "k_mesh": [3, 3, 1], "crystals": ["W₂C is indexed in Pbcn, with a = 4.710 Å, b = 6.064 Å, c = 5.195 Å, as DFT relaxed it. It started from the Materials Project's entry mp-2034, which PET-MAD relaxed first."], "structure_relaxed_by_PET_MAD": {"cell_angstrom": [[-7.013, 6.064, 0.0], [-7.013, -6.064, 0.0], [0.0, 0.0, 30.641]], "elements": ["W", "W", "W", "W", "C", "C", "C", "C", "W", "W", "W", "W", "W", "W", "W", "W", "C", "C", "C", "C", "W", "W", "W", "W", "W", "W", "W", "W", "C", "C", "C", "C", "W", "W", "W", "W", "W", "W", "W", "W", "C", "C", "C", "C", "W", "W", "W", "W", "W", "W", "W", "W", "C", "C", "C", "C", "W", "W", "W", "W", "W", "W", "W", "W", "C", "C", "C", "C", "W", "W", "W", "W", "In", "In", "In", "In", "In", "In", "In", "In", "In", "In", "In", "In", "In", "In", "In", "In", "In", "In", "In", "In", "In", "In", "In", "In", "In", "In", "In", "In", "In", "In", "In", "In", "In", "In", "In", "In"], "positions_angstrom": [[-6.372, 2.267, 5.741], [-6.372, -3.797, 5.741], [-6.339, 5.299, 5.764], [-6.339, -0.765, 5.764], [-8.369, -0.767, 5.712], [-1.356, -0.767, 5.712], [-4.879, 3.778, 5.5], [-4.879, -2.286, 5.5], [-10.357, -0.906, 6.175], [-3.344, -0.906, 6.175], [-3.362, 2.391, 6.168], [-10.374, 2.391, 6.168], [-8.213, -2.298, 7.194], [-8.213, 3.766, 7.194], [-1.197, 0.742, 7.227], [-8.21, 0.742, 7.227], [-3.292, 0.749, 7.456], [-10.305, 0.749, 7.456], [-8.389, 2.243, 5.686], [-8.389, -3.821, 5.686], [-5.376, 0.762, 7.699], [-12.389, 0.762, 7.699], [-5.358, 3.75, 7.8], [-5.358, -2.315, 7.8], [-3.115, 2.262, 8.934], [-10.128, 2.262, 8.934], [-10.125, -0.756, 8.939], [-3.112, -0.756, 8.939], [-8.67, -2.296, 9.224], [-8.67, 3.768, 9.224], [-12.188, -0.734, 9.216], [-5.175, -0.734, 9.216], [-7.24, -0.745, 9.477], [-7.24, 5.319, 9.477], [-7.198, -3.777, 9.523], [-7.198, 2.287, 9.523], [-5.063, 3.763, 10.659], [-5.064, -2.301, 10.674], [-5.001, 0.717, 10.737], [-12.004, 0.726, 10.74], [-7.097, -5.329, 10.945], [-7.103, 0.734, 10.952], [-3.603, 2.291, 11.012], [-10.621, 2.292, 11.037], [-2.176, 0.756, 11.241], [-9.193, 0.757, 11.257], [-9.15, -2.274, 11.269], [-9.148, 3.773, 11.27], [-6.968, 2.269, 12.399], [-6.974, -3.778, 12.377], [-6.921, 5.33, 12.476], [-6.941, -0.722, 12.497], [-9.042, -0.729, 12.752], [-2.024, -0.747, 12.709], [-5.519, 3.78, 12.745], [-5.538, -2.281, 12.768], [-11.136, -0.711, 12.967], [-4.122, -0.734, 12.977], [-4.055, 2.3, 13.074], [-11.052, 2.327, 13.13], [-8.856, -2.416, 13.999], [-8.767, 3.688, 13.998], [-1.925, 0.807, 14.096], [-8.952, 0.818, 14.162], [-7.455, -3.858, 14.549], [-7.439, 2.2, 14.601], [-3.922, 0.674, 14.544], [-10.963, 0.728, 14.544], [-5.95, 0.727, 14.649], [-12.994, 0.721, 14.621], [-6.064, 3.756, 14.751], [-6.156, -2.263, 14.76], [-13.156, 2.143, 17.224], [-9.509, 1.346, 17.227], [-12.519, 5.569, 17.243], [-15.066, -0.725, 16.396], [-11.809, -0.726, 16.85], [-15.291, 4.964, 16.394], [-10.637, 3.68, 16.023], [-13.538, -3.611, 17.301], [-17.658, 2.542, 16.06], [-10.972, 2.859, 19.682], [-7.923, 1.409, 19.845], [-11.478, 6.125, 19.884], [-13.401, 0.739, 19.832], [-10.395, -0.609, 19.575], [-14.457, 4.236, 19.488], [-15.645, -1.18, 19.302], [-12.35, -2.825, 19.942], [-16.466, 2.061, 18.702], [-12.041, 3.841, 22.442], [-8.925, 2.493, 22.442], [-12.82, 7.21, 22.442], [-14.379, 1.82, 22.442], [-11.262, 0.472, 22.442], [-15.158, 5.189, 22.442], [-16.716, -0.202, 22.442], [-13.6, -1.55, 22.442], [-17.496, 3.167, 22.442], [-12.435, 1.891, 25.141], [-9.318, 0.544, 25.141], [-13.214, 5.26, 25.141], [-14.772, -0.13, 25.141], [-11.656, -1.478, 25.141], [-15.551, 3.239, 25.141], [-10.097, 3.913, 25.141], [-13.993, -3.499, 25.141], [-17.889, 1.218, 25.141]]}, "structure_relaxed_by_DFT": {"cell_angstrom": [[-7.013, 6.064, 0.0], [-7.013, -6.064, 0.0], [0.0, 0.0, 30.641]], "elements": ["W", "W", "W", "W", "C", "C", "C", "C", "W", "W", "W", "W", "W", "W", "W", "W", "C", "C", "C", "C", "W", "W", "W", "W", "W", "W", "W", "W", "C", "C", "C", "C", "W", "W", "W", "W", "W", "W", "W", "W", "C", "C", "C", "C", "W", "W", "W", "W", "W", "W", "W", "W", "C", "C", "C", "C", "W", "W", "W", "W", "W", "W", "W", "W", "C", "C", "C", "C", "W", "W", "W", "W", "In", "In", "In", "In", "In", "In", "In", "In", "In", "In", "In", "In", "In", "In", "In", "In", "In", "In", "In", "In", "In", "In", "In", "In", "In", "In", "In", "In", "In", "In", "In", "In", "In", "In", "In", "In"], "positions_angstrom": [[-6.372, 2.267, 5.741], [-6.372, -3.797, 5.741], [-6.339, 5.299, 5.764], [-6.339, -0.765, 5.764], [-8.369, -0.767, 5.712], [-1.356, -0.767, 5.712], [-4.879, 3.778, 5.5], [-4.879, -2.286, 5.5], [-10.357, -0.906, 6.175], [-3.344, -0.906, 6.175], [-3.362, 2.391, 6.168], [-10.374, 2.391, 6.168], [-8.213, -2.298, 7.194], [-8.213, 3.766, 7.194], [-1.197, 0.742, 7.227], [-8.21, 0.742, 7.227], [-3.292, 0.749, 7.456], [-10.305, 0.749, 7.456], [-8.389, 2.243, 5.686], [-8.389, -3.821, 5.686], [-5.376, 0.762, 7.699], [-12.389, 0.762, 7.699], [-5.358, 3.75, 7.8], [-5.358, -2.315, 7.8], [-3.115, 2.262, 8.934], [-10.128, 2.262, 8.934], [-10.125, -0.756, 8.939], [-3.112, -0.756, 8.939], [-8.67, -2.296, 9.224], [-8.67, 3.768, 9.224], [-12.188, -0.734, 9.216], [-5.175, -0.734, 9.216], [-7.24, -0.745, 9.477], [-7.24, 5.319, 9.477], [-7.198, -3.777, 9.523], [-7.198, 2.287, 9.523], [-5.048, 3.765, 10.66], [-5.044, -2.297, 10.676], [-4.992, 0.725, 10.734], [-11.996, 0.734, 10.736], [-7.084, -5.316, 10.945], [-7.087, 0.748, 10.95], [-3.589, 2.291, 11.014], [-10.601, 2.295, 11.046], [-2.159, 0.753, 11.221], [-9.172, 0.754, 11.23], [-9.15, -2.261, 11.262], [-9.149, 3.797, 11.266], [-6.982, 2.302, 12.396], [-6.986, -3.753, 12.38], [-6.936, 5.36, 12.463], [-6.946, -0.696, 12.478], [-9.032, -0.701, 12.727], [-2.014, -0.709, 12.705], [-5.533, 3.805, 12.722], [-5.536, -2.256, 12.738], [-11.131, -0.69, 12.929], [-4.115, -0.69, 12.939], [-4.054, 2.336, 13.056], [-11.048, 2.356, 13.116], [-8.869, -2.391, 13.974], [-8.819, 3.71, 13.985], [-1.927, 0.828, 14.103], [-8.953, 0.818, 14.151], [-7.456, -3.824, 14.532], [-7.455, 2.234, 14.561], [-3.908, 0.684, 14.53], [-10.951, 0.699, 14.517], [-5.942, 0.774, 14.571], [-12.985, 0.747, 14.585], [-6.061, 3.765, 14.727], [-6.12, -2.279, 14.717], [-13.289, 2.119, 17.233], [-9.514, 1.271, 17.27], [-12.491, 5.562, 17.117], [-15.094, -0.769, 16.332], [-11.907, -0.697, 16.881], [-15.266, 4.981, 16.341], [-10.658, 3.548, 16.055], [-13.532, -3.676, 17.242], [-17.604, 2.617, 16.052], [-10.904, 2.763, 19.62], [-7.894, 1.286, 19.8], [-11.561, 5.956, 19.815], [-13.209, 0.522, 19.823], [-10.262, -0.8, 19.542], [-14.361, 4.086, 19.379], [-15.673, -1.12, 19.237], [-12.345, -2.921, 19.837], [-16.528, 2.001, 18.717], [-12.041, 3.877, 22.318], [-8.924, 2.529, 22.318], [-12.82, 7.246, 22.318], [-14.378, 1.855, 22.318], [-11.262, 0.508, 22.318], [-15.157, 5.224, 22.318], [-16.716, -0.166, 22.318], [-13.599, -1.514, 22.318], [-17.495, 3.203, 22.318], [-12.434, 1.927, 25.018], [-9.317, 0.579, 25.018], [-13.213, 5.296, 25.018], [-14.772, -0.094, 25.018], [-11.655, -1.442, 25.018], [-15.551, 3.275, 25.018], [-10.096, 3.949, 25.018], [-13.992, -3.464, 25.018], [-17.888, 1.253, 25.018]]}, "work_of_adhesion_is_capped": "The calculated work to part is larger than the metal's own work of cohesion, so the work of adhesion is the latter. The work to part is the interface's, and a margin of under about 0.1 J/m² doesn't settle which would break first.", "notes_on_the_results": {"warnings": ["The first layer's atoms have moved sideways against one another by 0.9 Å in rms, so that layer has turned or rearranged under the rest of the film, and the results are for that structure. In PET-MAD this placing takes 2.08 J/m² to part, against a median of 2.09 for all 16."]}, "run_times": ["search of a film's placings with PET-MAD (108 atoms): 66 s on 16 vCPUs (Intel Xeon).", "r²SCAN+rVV10 relaxation of a slab, 5 runs (36 to 108 atoms): 34 to 436 s each on 16 vCPUs (AMD EPYC, Intel Xeon)."]}